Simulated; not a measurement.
{"formula": "Sc2CoPt3Si4", "space_group": "P-4m2", "property": "magnetic ground state among collinear orders", "method": {"name": "r²SCAN", "program": "dft", "known_error": "On metals of V to Ni other than oxides and halides in our tests, it told rightly whether a magnet has a net moment or is an antiferromagnet in 82 of 96, made strong magnets' net moments 14% too large on average, and gave moments to 13 of 22 that have no magnetic order. Its competing phases and elements may have used any of our builds. Put on one zero, their energies agreed within 0.13 meV per atom in nine of ten, but about one magnetic run in fifty ended in another state."}, "notes": ["The moments are spins alone, and a site's is that within a sphere whose radius is about 0.4 of its atom's shortest bond.", "The values with spin–orbit coupling rest on a further run, with no atom moved and the spins started along c. All the others leave it out.", "r²SCAN puts the magnetic metals Cr, Fe and Co too low in energy beside many of their compounds, so one that has been made can seem unstable, most of all where that element is among its competing phases.", "Plain r²SCAN's moments in the antiferromagnetic metals that we tested were about right where the measured ones are large, but 1 to 2 μB too high where those are about 2 μB or less. Plain r²SCAN also gives moments, small or large, to many metals that have no magnetic order."], "caution": "Some of these results are doubtful; see the notes after them.", "values": {"magnetic_order": "antiferromagnetic", "kind_of_order_is_decided_in_this_method": true, "net_moment_μB_per_formula_unit": 0.0, "site_moments_μB": {"Co": [0.74, -0.74]}, "with_spin_orbit": {"sizes_of_spin_moments_μB": {"Co": 0.75}}, "without_it_on_the_same_k_points": {"sizes_of_spin_moments_μB": {"Co": 0.77}}, "list_of_orders": [{"order": "the ground state's order (spins opposed in half of the Co–Co pairs at 3.85 Å and none at 10.46 Å)", "energy_meV_per_magnetic_atom": -10.2}, {"order": "spins opposed in half of the Co–Co pairs at 3.85 Å and all at 10.46 Å", "energy_meV_per_magnetic_atom": -9.8}, {"order": "spins opposed in half of the Co–Co pairs at 3.85 Å and half at 10.46 Å", "energy_meV_per_magnetic_atom": -9.7}, {"order": "no moments", "energy_meV_per_magnetic_atom": 0}]}, "structure": {"cell": {"a": 3.866, "c": 10.413}, "sites": [["Sc", "2g", 0, 0.5, 0.2295], ["Co", "1a", 0, 0, 0], ["Pt", "1b", 0.5, 0.5, 0], ["Pt", "2g", 0, 0.5, 0.6401], ["Si", "1c", 0.5, 0.5, 0.5], ["Si", "1d", 0, 0, 0.5], ["Si", "2g", 0, 0.5, 0.8668]], "relaxed_in": "r²SCAN", "starting_structure": "a calculated one from the Alexandria database"}, "ground_state": {"method": "r²SCAN", "program": "dft", "energy_above_hull_meV_per_atom": 60}, "notes_on_the_results": {"notes": ["By their coarse meshes of k-points, the list's energies can be several meV off.", "Spins are opposed in half of the Co–Co pairs at 3.87 Å and in all at 5.47 Å. The spins form alternating (100) layers, 3.9 Å apart. Only some starts reach its moments, and DFT often gives such a metal moments that the real one lacks, so this one's may not be real.", "This is the lowest state found from ten collinear starts. The list's distances and energies, per Co, are from rougher runs with fewer k-points, on the structure relaxed from parallel spins. With the two compared states relaxed and with the full k-points, this state lies 13.7 meV per Co below the state without moments."]}}